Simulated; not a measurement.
{"formula": "Li4Ca3Mn2N6", "space_group": "C2/m", "property": "relaxed structure and formation energy", "method": {"name": "r²SCAN", "program": "dft", "known_error": "On compounds other than oxides and halides in our tests, it missed measured formation enthalpies by 0.06 eV per atom and volumes by 1.6% on average. Its competing phases and elements may have used any of our builds. Put on one zero, their energies agreed within 0.13 meV per atom in nine of ten, but about one magnetic run in fifty ended in another state."}, "notes": ["A learned potential took the relaxation's first steps, and DFT finished it. No distortion of lower symmetry was looked for, except any that an order of spins or orbitals brings, so the crystal may be unstable against one.", "The hull is built from a list of measured and predicted phases of these elements, in the same method. Most of those were relaxed by a learned potential and then loosely by DFT, which in a few left the potential's cell as it was.", "In our tests the cohesive energies of 22 transition metals missed by 0.4 eV per atom on average, and a compound carries its elements' errors in proportion.", "A label such as Ca1 counts that element's sites, in the structure's order.", "Our list of phases has no other structure of this formula, so none was compared.", "Its gap is called direct or indirect in the zone of the magnetic cell, which is twice as large as the crystal's primitive cell and folds its bands.", "r²SCAN can choose the wrong magnetic order, or give one to a crystal that really has none."], "caution": "Some of these results are doubtful; see the notes after them.", "structure": {"cell": {"a": 5.855, "b": 9.729, "c": 5.982, "beta": 90.3}, "sites": [["Li", "8j", 0.1369, 0.3295, 0.872], ["Ca", "2a", 0, 0, 0], ["Ca", "4h", 0, 0.1782, 0.5], ["Mn", "4i", 0.3835, 0, 0.6626], ["N", "4i", 0.2884, 0, 0.3567], ["N", "8j", 0.2155, 0.3473, 0.2082]], "relaxed_in": "r²SCAN", "before_relaxation": {"source": "a calculated one from the Open Quantum Materials Database", "space_group": "C2/m", "cell": {"a": 5.82, "b": 9.724, "c": 5.992, "beta": 90.17}, "sites": [["Li", "8j", 0.1364, 0.3304, 0.8727], ["Ca", "2a", 0, 0, 0], ["Ca", "4h", 0, 0.1777, 0.5], ["Mn", "4i", 0.3863, 0, 0.662], ["N", "4i", 0.2861, 0, 0.3533], ["N", "8j", 0.2166, 0.3468, 0.2084]]}}, "values": {"formation_energy_eV_per_atom": -0.833, "energy_above_hull_meV_per_atom": 35, "cohesive_energy_eV_per_atom": 4.02, "band_gap_eV": 0.41, "gap_is_direct": false, "least_direct_gap_eV": 0.43, "density_g_per_cm3": 3.33, "volume_Å3_per_atom": 11.36, "magnetic_order": "antiferromagnetic", "kind_of_order_is_decided_in_this_method": true, "net_moment_μB_per_formula_unit": 0.0, "dimensions_of_bonding": 3, "is_polar": false, "nearest_neighbours_Å": {"Mn–N": 1.77, "Li–N": 1.98, "Ca–N": 2.42}, "neighbours": {"Li": "4 N at 1.98 to 2.20 Å [LiN₄ tetrahedron, uneven bonds, angles 90 to 120°]", "Ca1": "6 N (4 at 2.56 and 2 at 2.71 Å) [CaN₆ octahedron, angles 71 to 109°]", "Ca2": "6 N (2 at 2.42, 2 at 2.57 and 2 at 2.71 Å)", "Mn": "4 N (2 at 1.77, 1 at 1.91 and 1 at 1.93 Å) and 1 Mn at 2.38 Å [MnN₄ tetrahedron, angles 103 to 114°]", "N1": "2 Mn at 1.91 and 1.93 Å (77° apart), 2 Li at 2.20 Å and 3 Ca (2 at 2.57 and 1 at 2.71 Å)", "N2": "1 Mn at 1.77 Å, 3 Li (1 at 1.98, 1 at 2.07 and 1 at 2.12 Å) and 3 Ca (1 at 2.42, 1 at 2.56 and 1 at 2.71 Å)"}, "shortest_distances_of_other_pairs_Å": {"Li–Li": 2.22, "Li–Mn": 2.55, "Li–Ca": 2.78, "Ca–Mn": 2.99, "Ca–Ca": 3.24}, "lowest_mixture_of_other_formulas": [{"formula": "Li3CaMnN3", "space_group": "R-3", "share_of_atoms": 0.711, "formation_energy_eV_per_atom": -0.808, "structure_is_from": "the Materials Project"}, {"formula": "Ca3MnN3", "space_group": "Cmcm", "share_of_atoms": 0.156, "formation_energy_eV_per_atom": -1.044, "structure_is_from": "the Materials Project"}, {"formula": "Ca2MnN3", "space_group": "P-1", "share_of_atoms": 0.133, "formation_energy_eV_per_atom": -0.981, "structure_is_by_analogy": true}], "energy_above_that_mixture_meV_per_atom": 35}, "notes_on_the_results": {"notes": ["Through its 4 N, Li shares edges with 2 Li, 3 Ca and 1 Mn, and corners with 3 Li (Li–N–Li 98 to 107°), 6 Ca and 3 Mn. Through its 6 N, Ca1 shares edges with 4 Li, 4 Ca and 2 Mn, and corners with 8 Li, 4 Ca (Ca–N–Ca 166°) and 4 Mn. Through its 6 N, Ca2 shares edges with 4 Li, 5 Ca and 2 Mn, and corners with 8 Li, 2 Ca (Ca–N–Ca 166°) and 4 Mn. Through its 4 N, Mn shares edges with 2 Li, 3 Ca and 1 Mn, and corners with 6 Li and 6 Ca.", "The formation energy is relative to bcc Li, fcc Ca, antiferromagnetic δ-Mn (lower in r²SCAN than its usual form) and N₂ molecules.", "Without a U, the gap in r²SCAN of a compound with moments on an open d shell can be several times too narrow."]}, "run_times": {"relaxation_and_ground_state": ["The learned potential PET-OMat, first guess at the structure, which DFT may not use (15 atoms): 11 s on 4 vCPUs (AMD EPYC).", "r²SCAN single point, 3 runs (15 atoms): from 18 s (5×5×5 k-mesh, light settings) to 27 s (108 k-points, spin-polarised, light settings) on 4 vCPUs (Intel Xeon), summing to 68 s.", "r²SCAN single point, 26 runs (spin-polarised): from 7 s (15 atoms, 144 k-points, light settings) to 62 s (30 atoms, 160 k-points, light settings) on 16 vCPUs, summing to 8.9 min.", "r²SCAN relaxation, 6 runs (spin-polarised): from 23 s (15 atoms, 5×5×5 k-mesh, 7 steps) to 87 s (30 atoms, 120 k-points, 9 steps) on 16 vCPUs, summing to 5.0 min.", "r²SCAN single point with band energies, 2 runs (30 atoms, 120 k-points, spin-polarised): 68 s (bands at 45 k-points) and 2.5 min (bands at 227 k-points) on 16 vCPUs (Intel Xeon).", "Together these used 4.8 vCPU-hours."]}}